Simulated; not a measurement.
{"material": "amorphous La₀.₉Al₀.₁O₁.₅ on 3C-SiC", "family": "amorphous insulators on silicon, germanium and other cubic channels", "design": {"channel": "3C-SiC", "host": "La", "guest": "Al", "share": 0.1, "nitrogen": 0}, "what": "one cell of amorphous La₀.₉Al₀.₁O₁.₅", "formula": "Al4La34O57", "method": "Quenched from the melt with the learned potential PET-MAD, which also gave the vibrations, and relaxed with its cell in r²SCAN (our DFT code). The gap with vibrations is from one snapshot, so its difference from the gap at rest is noisy. A gap is at Γ. It passes over one filled level for every 20 anions, and up to as many empty ones that are spread over fewer than ten atoms. The optical permittivity is from r²SCAN in VASP.", "check_against_measurements": {"summary": "This method failed its check, against internal photoemission from one group on 12 channels and photoemission from seven groups on silicon. Between channels, a change in the insulator's conduction edge over the channel's valence edge was 0.68 eV off (root mean square), where 0.5 was allowed and predicting no change gives 0.70. A change of insulator was 0.69 eV off for electrons, against 0.64, and 0.87 for holes, against 0.92. Without silica, both were about twice as far off as predicting no change. Against internal photoemission, the conduction edges of insulators other than silica lay 0.5 eV too low on silicon, on average, and 0.5 eV too high on germanium. Barriers for holes were 0.7 eV too high on average, and Al₂O₃'s and HfO₂'s on silicon 0.9 to 2.3 eV too high. Nine of the alloy channels weren't compared, SiGe among them. The channel's gap, which the barrier for electrons subtracts, is unchecked, as are the density, the permittivity and the bonds.", "properties": {}}, "caveats": ["By our own rule, a cell is partly crystallised if its cations' strongest Bragg peak is over half a perfect crystal's. Glassy ones have 0.15 to 0.4 of it, and some lie between.", "The hybrid's gaps of these glasses can miss those of real films by about 2 eV either way. Silica's is 9.9 eV against a measured 8.9 (Afanas'ev and Stesmans, 2000)."], "quench_ps": 14.4, "partly_crystallised": false, "density_g_cm3": 5.778, "optical_permittivity_zz": 4.044, "gap_ev": {"r2scan": 3.822, "hse06": 4.806, "dielectric_dependent_pbe0": 5.519, "dielectric_dependent_pbe0_with_vibrations": 5.354}, "cations": {"Al": {"anions_around": 4.0, "median_bond_angstrom": 1.768}, "La": {"anions_around": 6.029, "median_bond_angstrom": 2.446}}, "largest_force_left_ev_angstrom": 0.037, "structure_from_learned_potential": {"lattice_angstrom": [[11.779, 0.0, 0.0], [0.0, 11.779, 0.0], [0.0, 0.0, 11.779]], "sites_fractional": [["O", 0.514, 0.423, 0.0569], ["La", 0.1421, 0.3104, 0.038], ["O", 0.3482, 0.3509, 0.5904], ["O", 0.1031, 0.6167, 0.8527], ["La", 0.9827, 0.5243, 0.2491], ["O", 0.0588, 0.4889, 0.0731], ["O", 0.9684, 0.8097, 0.658], ["O", 0.2076, 0.8667, 0.9659], ["O", 0.3574, 0.1055, 0.5489], ["O", 0.8125, 0.0448, 0.9911], ["O", 0.7568, 0.7841, 0.3093], ["O", 0.8076, 0.4627, 0.3236], ["O", 0.2779, 0.4472, 0.9592], ["La", 0.8175, 0.2466, 0.9261], ["La", 0.0932, 0.9388, 0.122], ["La", 0.9733, 0.6064, 0.6083], ["O", 0.2275, 0.2245, 0.748], ["La", 0.3869, 0.4613, 0.2111], ["O", 0.529, 0.7356, 0.3675], ["O", 0.7923, 0.2758, 0.1123], ["La", 0.4239, 0.6639, 0.5206], ["La", 0.2521, 0.9431, 0.4588], ["La", 0.1939, 0.6304, 0.0419], ["La", 0.1013, 0.806, 0.8075], ["O", 0.56, 0.8322, 0.5947], ["La", 0.7516, 0.7909, 0.6852], ["O", 0.2764, 0.7558, 0.4027], ["O", 0.8906, 0.4291, 0.6211], ["O", 0.7889, 0.9693, 0.7743], ["O", 0.3743, 0.5082, 0.4174], ["La", 0.4703, 0.2827, 0.925], ["Al", 0.4586, 0.1097, 0.4384], ["O", 0.3821, 0.6438, 0.0926], ["La", 0.6897, 0.4641, 0.7155], ["O", 0.9161, 0.9172, 0.2081], ["O", 0.8498, 0.5952, 0.1088], ["La", 0.5152, 0.3699, 0.4744], ["La", 0.6289, 0.9088, 0.4227], ["O", 0.5276, 0.1504, 0.0608], ["O", 0.5963, 0.0995, 0.4888], ["O", 0.0205, 0.1405, 0.1405], ["O", 0.6427, 0.1979, 0.8381], ["La", 0.9265, 0.8294, 0.3965], ["La", 0.9202, 0.5442, 0.9264], ["O", 0.1341, 0.4746, 0.6281], ["O", 0.7993, 0.9374, 0.5292], ["La", 0.2426, 0.0549, 0.8538], ["La", 0.6968, 0.4466, 0.1395], ["La", 0.199, 0.4233, 0.4481], ["O", 0.4374, 0.2286, 0.3524], ["O", 0.2344, 0.9164, 0.688], ["La", 0.4779, 0.7877, 0.1922], ["O", 0.8184, 0.6864, 0.5155], ["Al", 0.8884, 0.9632, 0.8893], ["La", 0.5194, 0.6026, 0.9485], ["O", 0.0195, 0.0165, 0.8325], ["La", 0.4299, 0.8507, 0.7456], ["O", 0.6156, 0.6604, 0.1161], ["La", 0.6894, 0.6102, 0.3861], ["La", 0.8252, 0.0985, 0.1909], ["O", 0.9233, 0.8279, 0.9444], ["O", 0.2886, 0.1776, 0.0014], ["La", 0.9686, 0.008, 0.6238], ["O", 0.9901, 0.3433, 0.8851], ["La", 0.691, 0.1264, 0.6582], ["La", 0.2907, 0.4837, 0.7624], ["Al", 0.1728, 0.6855, 0.3235], ["La", 0.6033, 0.0062, 0.9532], ["La", 0.371, 0.1352, 0.187], ["O", 0.8899, 0.1546, 0.3646], ["O", 0.2159, 0.0223, 0.2609], ["O", 0.5724, 0.7924, 0.8723], ["O", 0.6162, 0.911, 0.1319], ["La", 0.0848, 0.169, 0.3301], ["O", 0.4399, 0.9854, 0.3557], ["O", 0.3583, 0.6622, 0.7224], ["La", 0.8441, 0.3195, 0.4576], ["O", 0.1521, 0.2302, 0.5252], ["O", 0.4381, 0.0249, 0.8388], ["O", 0.5884, 0.5504, 0.5536], ["O", 0.1168, 0.7563, 0.2036], ["Al", 0.2792, 0.2198, 0.6065], ["O", 0.6758, 0.314, 0.5845], ["O", 0.7476, 0.4362, 0.9194], ["O", 0.0253, 0.3674, 0.366], ["O", 0.0629, 0.977, 0.4504], ["La", 0.7808, 0.7858, 0.1087], ["O", 0.8199, 0.6182, 0.7587], ["O", 0.2455, 0.2978, 0.2158], ["La", 0.0342, 0.3076, 0.6974], ["O", 0.052, 0.6526, 0.4113], ["O", 0.5003, 0.4546, 0.8086], ["O", 0.8819, 0.1849, 0.6457], ["O", 0.5682, 0.454, 0.2975], ["O", 0.2037, 0.5527, 0.2609]]}, "structure_after_r2scan": {"lattice_angstrom": [[11.95, -0.072, 0.252], [-0.072, 12.045, 0.05], [0.252, 0.05, 11.472]], "sites_fractional": [["O", 0.5154, 0.4204, 0.0528], ["La", 0.1451, 0.3075, 0.037], ["O", 0.346, 0.3493, 0.5894], ["O", 0.0936, 0.6324, 0.8558], ["La", 0.981, 0.5253, 0.2512], ["O", 0.0612, 0.4867, 0.0722], ["O", 0.965, 0.815, 0.6472], ["O", 0.2031, 0.8916, 0.9513], ["O", 0.3475, 0.1044, 0.5682], ["O", 0.8151, 0.0533, 0.9915], ["O", 0.7549, 0.7857, 0.3106], ["O", 0.8041, 0.462, 0.3255], ["O", 0.2777, 0.4432, 0.9572], ["La", 0.8165, 0.2487, 0.9241], ["La", 0.1021, 0.9412, 0.1249], ["La", 0.9725, 0.6108, 0.6079], ["O", 0.2205, 0.2338, 0.7548], ["La", 0.388, 0.466, 0.2048], ["O", 0.5262, 0.7315, 0.3681], ["O", 0.7881, 0.274, 0.1166], ["La", 0.4212, 0.6621, 0.5224], ["La", 0.2498, 0.9344, 0.4685], ["La", 0.1966, 0.6252, 0.033], ["La", 0.0905, 0.8187, 0.8027], ["O", 0.5578, 0.822, 0.5969], ["La", 0.7474, 0.7913, 0.695], ["O", 0.2714, 0.7504, 0.4084], ["O", 0.8904, 0.4337, 0.624], ["O", 0.7821, 0.9745, 0.7756], ["O", 0.3742, 0.5109, 0.4195], ["La", 0.4751, 0.2799, 0.9249], ["Al", 0.4518, 0.1058, 0.4536], ["O", 0.3852, 0.6422, 0.0767], ["La", 0.6947, 0.4647, 0.7101], ["O", 0.9202, 0.9175, 0.2056], ["O", 0.8526, 0.5976, 0.1086], ["La", 0.5144, 0.3714, 0.473], ["La", 0.6208, 0.9069, 0.4226], ["O", 0.5242, 0.1438, 0.0624], ["O", 0.5878, 0.0924, 0.4971], ["O", 0.027, 0.1429, 0.1431], ["O", 0.6423, 0.1977, 0.8398], ["La", 0.9205, 0.829, 0.3999], ["La", 0.9234, 0.5394, 0.9247], ["O", 0.1366, 0.48, 0.6255], ["O", 0.7891, 0.9363, 0.5256], ["La", 0.2577, 0.0576, 0.8429], ["La", 0.6968, 0.4467, 0.137], ["La", 0.2008, 0.4219, 0.4405], ["O", 0.435, 0.2232, 0.3664], ["O", 0.2477, 0.895, 0.6805], ["La", 0.4833, 0.7763, 0.1837], ["O", 0.8157, 0.6807, 0.5179], ["Al", 0.8856, 0.972, 0.8847], ["La", 0.5221, 0.5976, 0.9321], ["O", 0.0142, 0.0184, 0.8144], ["La", 0.4325, 0.8403, 0.7566], ["O", 0.6173, 0.6563, 0.1125], ["La", 0.689, 0.6124, 0.386], ["La", 0.8388, 0.1005, 0.1944], ["O", 0.9133, 0.8381, 0.9375], ["O", 0.2895, 0.1744, 0.9991], ["La", 0.9515, 0.0174, 0.6139], ["O", 0.992, 0.343, 0.8878], ["La", 0.6861, 0.1293, 0.6575], ["La", 0.2993, 0.473, 0.7582], ["Al", 0.1731, 0.6875, 0.3207], ["La", 0.6085, 0.0077, 0.9545], ["La", 0.3712, 0.1391, 0.1939], ["O", 0.8961, 0.152, 0.378], ["O", 0.2188, 0.0263, 0.2586], ["O", 0.5858, 0.7891, 0.8648], ["O", 0.6188, 0.9048, 0.1305], ["La", 0.0888, 0.1662, 0.3365], ["O", 0.4316, 0.9847, 0.3708], ["O", 0.3791, 0.6488, 0.7665], ["La", 0.8457, 0.3213, 0.4578], ["O", 0.1509, 0.2319, 0.5274], ["O", 0.4483, 0.0174, 0.8371], ["O", 0.5821, 0.5499, 0.5541], ["O", 0.1352, 0.7581, 0.1928], ["Al", 0.2735, 0.2234, 0.6087], ["O", 0.6736, 0.3154, 0.5794], ["O", 0.7488, 0.432, 0.9165], ["O", 0.0254, 0.369, 0.3662], ["O", 0.0641, 0.9776, 0.4494], ["La", 0.7835, 0.7859, 0.1048], ["O", 0.8169, 0.6213, 0.764], ["O", 0.2519, 0.3042, 0.2194], ["La", 0.0331, 0.3122, 0.6944], ["O", 0.0441, 0.6599, 0.4035], ["O", 0.5038, 0.4411, 0.8008], ["O", 0.8761, 0.1941, 0.6545], ["O", 0.5648, 0.4552, 0.2937], ["O", 0.2033, 0.5552, 0.2617]]}, "run_times": ["r²SCAN and HSE06 on the channel's crystal in our DFT code (8 atoms): 9 s on 16 vCPUs (AMD EPYC).", "melt, quench and vibrations of the glass with PET-MAD, 6 runs (95 atoms): 807 to 944 s each on 4 vCPUs (Intel Xeon).", "r²SCAN relaxation of the glass in our DFT code, 6 runs (95 atoms): 131 to 1,472 s each on 16 vCPUs (AMD EPYC, Intel Xeon).", "levels of the glass in our DFT code, once with HSE06 and twice with dielectric-dependent PBE0, 6 runs (95 atoms): 270 to 1,296 s each on 16 vCPUs (AMD EPYC, Intel Xeon).", "melt and quench of the insulator on the channel with PET-MAD, 10 runs (225 atoms): 466 to 1,820 s each on 16 vCPUs (AMD EPYC, Intel Xeon).", "r²SCAN relaxation of the stack in our DFT code, 10 runs (225 atoms): 111 to 300 s each on 16 vCPUs (AMD EPYC, Intel Xeon)."]}